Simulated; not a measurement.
{"formula": "BaAuAl6", "space_group": "P4/mmm", "property": "relaxed structure and formation energy", "method": {"name": "r²SCAN", "program": "our DFT code", "known_error": "On alloys and other crystals with few anions or none in our tests, it missed measured formation enthalpies by 0.05 eV per atom and volumes by 1.5% on average. Its competing phases and elements may have used one too. Put on one zero, their energies agreed within 0.13 meV per atom in nine of ten, but about one magnetic run in fifty ended in another state."}, "notes": ["A learned potential took the relaxation's first steps, and DFT finished it. No distortion of lower symmetry was looked for, except any that an order of spins or orbitals brings, so the crystal may be unstable against one.", "The values with spin–orbit coupling rest on a further run, with no atom moved. All the others leave it out. In our tests on six compounds, our DFT code and VASP differed by 0.01 eV per atom on average in the coupling's effect on the formation energy.", "The hull is built from a list of measured and predicted phases of these elements, in the same method. Most of those were relaxed by a learned potential and then loosely by DFT, which in a few left the potential's cell as it was.", "In our tests the cohesive energies of 22 transition metals missed by 0.4 eV per atom on average, and a compound carries its elements' errors in proportion.", "The states at the Fermi level are averaged over about 0.1 eV.", "A label such as Al1 counts that element's sites, in the structure's order.", "The formation energy is relative to bcc Ba, fcc Au and fcc Al.", "Our list of phases has no other structure of this formula, so none was compared."], "structure": {"cell": {"a": 4.458, "c": 8.521}, "sites": [["Ba", "1a", 0, 0, 0], ["Au", "1b", 0, 0, 0.5], ["Al", "2h", 0.5, 0.5, 0.1559], ["Al", "4i", 0, 0.5, 0.3327]], "relaxed_in": "r²SCAN", "before_relaxation": {"source": "a calculated one from the Open Quantum Materials Database", "space_group": "P4/mmm", "cell": {"a": 4.512, "c": 8.465}, "sites": [["Ba", "1a", 0, 0, 0], ["Au", "1b", 0, 0, 0.5], ["Al", "2h", 0.5, 0.5, 0.1562], ["Al", "4i", 0, 0.5, 0.3321]]}}, "values": {"formation_energy_eV_per_atom": -0.348, "energy_above_hull_meV_per_atom": 8, "cohesive_energy_eV_per_atom": 3.72, "band_gap_eV": 0.0, "states_at_fermi_level_per_eV_per_atom": 0.25, "unenhanced_sommerfeld_coefficient_mJ_per_K2_per_mol_of_atoms": 0.58, "density_g_per_cm3": 4.87, "volume_Å3_per_atom": 21.16, "magnetic_order": "none", "formation_energy_with_spin_orbit_eV_per_atom": -0.362, "band_gap_with_spin_orbit_eV": 0.0, "states_at_fermi_level_with_spin_orbit_per_eV_per_atom": 0.24, "dimensions_of_bonding": 3, "is_polar": false, "nearest_neighbours_Å": {"Au–Al": 2.65, "Al–Al": 2.66, "Ba–Al": 3.42}, "neighbours": {"Ba": "16 Al (8 at 3.42 and 8 at 3.61 Å)", "Au": "8 Al at 2.65 Å [cube]", "Al1": "5 Al (1 at 2.66 and 4 at 2.69 Å) and 4 Ba at 3.42 Å", "Al2": "2 Au at 2.65 Å, 7 Al (2 at 2.69, 1 at 2.85 and 4 at 3.15 Å) and 2 Ba at 3.61 Å"}, "lowest_mixture_of_other_formulas": [{"formula": "BaAl4", "space_group": "I4/mmm", "share_of_atoms": 0.625, "formation_energy_eV_per_atom": -0.28, "structure_is_from": "the Materials Project"}, {"formula": "AuAl2", "space_group": "Fm-3m", "share_of_atoms": 0.375, "formation_energy_eV_per_atom": -0.483, "structure_is_from": "the Materials Project"}], "energy_above_that_mixture_meV_per_atom": 8}, "notes_on_the_results": {"notes": ["The relaxed crystal is itself among the listed phases, one from OQMD.", "No moments survive from a start with parallel spins."]}, "run_times": {"relaxation_and_ground_state": ["The learned potential PET-MAD, first guess at the structure, which DFT may not use (8 atoms): 12 s on 4 vCPUs (AMD EPYC).", "Our DFT code, r²SCAN single point, 4 runs (8 atoms): from 6 s (192 k-points, light settings) to 11 s (192 k-points, spin-polarised, light settings) on 4 vCPUs (AMD EPYC), summing to 35 s.", "Our DFT code, r²SCAN relaxation (8 atoms, 216 k-points, 6 steps): 13 s on 4 vCPUs (AMD EPYC).", "Our DFT code, r²SCAN single point with band energies (8 atoms, 294 k-points, bands at 144 k-points): 8 s on 16 vCPUs (AMD EPYC).", "Our DFT code, r²SCAN single point with density of states (8 atoms, 128 k-points, 1,024-point k-mesh for the density of states): 16 s on 4 vCPUs (AMD EPYC).", "Our DFT code, r²SCAN+SOC single point with density of states (8 atoms, 128 k-points, 1,024-point k-mesh for the density of states): 12 s on 16 vCPUs (AMD EPYC).", "Together these used 10 vCPU-minutes."]}}